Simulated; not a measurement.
{"formula": "CsCr(PO4)2", "space_group": "C2/m", "property": "magnetocrystalline anisotropy and orbital moments", "method": {"name": "r²SCAN with spin–orbit coupling, by second variation with a local stand-in for r²SCAN's exchange–correlation kernel in the spins' response", "program": "dft", "known_error": "On 20 ferromagnetic metals in our tests, given their measured structures and orders, it had the measured easy direction for 15 and the anisotropy constant within a factor of two for 10, but another order can reverse its sign."}, "notes": ["These values belong to the calculated collinear order, which may well not be the real one, and another order would have others.", "The finest k-mesh has 1,944 points, with 106 empty bands and a smearing of 0.1 eV.", "An element's sites are numbered as they come in the structure.", "The remaining notes are on the crystal's structure and ground state.", "r²SCAN+U can choose the wrong magnetic order, or give one to a crystal that really has none."], "caution": "The crystal's structure or ground state is in some doubt; see the notes after the results.", "structure": {"cell": {"a": 8.085, "b": 5.123, "c": 8.772, "beta": 95.56}, "sites": [["Cs", "2a", 0, 0, 0], ["Cr", "2c", 0, 0, 0.5], ["P", "4i", 0.3714, 0, 0.6748], ["O", "4i", 0.2288, 0, 0.5432], ["O", "4i", 0.3197, 0, 0.8333], ["O", "8j", 0.0183, 0.2578, 0.3498]], "relaxed_in": "r²SCAN+U (U = 1 eV on Cr)", "starting_structure": "a calculated one from the Alexandria database"}, "values": {"anisotropy_constant_MJ_per_m3": null}, "ground_state": {"method": "r²SCAN+U", "program": "dft", "energy_above_hull_meV_per_atom": 99, "magnetic_order": "ferromagnetic", "kind_of_order_is_decided_in_this_method": false}, "notes_on_the_results": {"notes": ["None of the figures below is given as a value, since it is an oxide or a halide that comes out as a metal, which is often false and then spoils the anisotropy.", "Spin–orbit coupling is added to the collinear state by second variation. In r²SCAN the spin moments within atomic spheres are Cr 1.34, O1 −0.06, O2 −0.06, O3 −0.07 μB. This calculation leaves out the U, so its moments and gap differ from the ground state's. The net spin moment gives μ₀M = 0.06 T.", "The easiest direction comes out as [1 0 0.35]. Spins along b cost 0.0266 meV per magnetic atom more, and along [−0.32 0 1], the hardest, 0.0982. The barrier between the first two is K = 0.0236 MJ/m³, to within about 0.0040 from the k-points and their smearing.", "Orbital moments within atomic spheres, in second variation, with the spins along [1 0 0.35] and then along b, and positive where parallel to the atom's spin: Cr −0.030 and −0.036; O1 0.003 and −0.001 μB.", "The remaining notes are on the crystal's structure and ground state.", "The magnetic order is undecided, since the lowest states are too close to rank with confidence.", "The crystal comes out as a metal with its U, which suits insulators: a U favours moments, and an order of charges or orbitals that would open a gap can be missed."]}, "run_times": {"this_property": ["r²SCAN single point with force-theorem magnetic anisotropy, 2 runs (12 atoms, 243 k-points, spin-polarised): 58 s and 3.6 min (1,944-point k-mesh for the non-self-consistent bands) on 16 vCPUs (Intel Xeon).", "pymatgen, Ewald sums of magnetic dipoles: 1 s on 4 vCPUs (Intel Xeon).", "Together these used 73 vCPU-minutes."]}}